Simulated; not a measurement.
{"material": "amorphous SiO₂/largely crystalline HfO₂ with an oxide layer of 75% Pa and 25% Nb", "family": "dipole layers between amorphous silica and largely crystalline hafnia", "design": {"dopant": "Nb", "codopant": "Pa", "share": 75}, "added_cations_1e14_per_cm2": {"Nb": 1.81, "Pa": 5.44}, "method": "Learned potentials made this structure. NEP89 quenched the two films, and PET-MAD relaxed them, and then, with every mass set to 25 u, melted the middle of the stack at 5000 K, held it at 3200 K for 4.5 ps, cooled it to 1400 K in 9 ps and then to 100 K, and relaxed it. r²SCAN at 500 eV (PAW, Γ point, dipole correction) then relaxed it for up to 12 steps, towards 0.12 eV/Å. Atoms tagged 0 stayed where the potentials put them, and those tagged 2 moved as one body. The undoped stacks' and crystalline oxides' values were calculated beforehand in the DFT code, with the same PAW files. A threshold shift is the vacuum step of a blank, which is the same stack with a layer of HfO₂, less this stack's.", "check_against_measurements": "This method missed its check: for six elements, differences between mean shifts were 0.32 V off, where 0.25 was allowed and predicting no change gives 0.44. That supports a large change's direction, and not its size. The other quantities are unchecked. No measured shift was compared for Nb. No measured shift was compared for Pa.", "limits": "There is no silicon channel, gate metal or fixed charge, and the layer was put at the interface by hand. The potentials have no explicit long-range electrostatics. PET-MAD's energies favour large dipoles more than r²SCAN's do, so it probably exaggerates differences between layers. The slab's free faces can set its gap. The melt's height is fixed by an assumed volume for each oxide, which the added thickness mostly repeats.", "note": "This is one small glass. Its step scatters from glass to glass by 0.6 to 1.2 V, depending on the layer, so only the mean of many is a prediction. A state's shares are as the DFT code divides it among the atoms, and another division would give other shares.", "zero_of_the_shifts": "The blank only adds HfO₂ to HfO₂, which should shift nothing, yet its vacuum step lies 0.26 ± 0.05 V from that of the stack with no layer, for an unknown cause. So the zero of these shifts is unsure by about that much, and those from the blank were mostly more negative than the measured ones. This layer's mean shift is negative from the blank and positive from the stack with no layer, so the calculation doesn't show which way it moves a threshold.", "threshold_shift_of_all_cells_V": {"mean": -0.155, "standard_error": 0.06, "cells": 128, "mean_from_the_stack_with_no_layer": 0.11}, "r2SCAN": {"vacuum_step_hafnia_less_silica_eV": -0.674, "slab_gap_eV": 2.392, "highest_filled_state_shares": {"O": 0.95, "Si": 0.0, "Hf": 0.05, "Nb": 0.0, "Pa": 0.0}, "lowest_empty_state_shares": {"O": 0.09, "Si": 0.0, "Hf": 0.0, "Nb": 0.01, "Pa": 0.9}, "threshold_shift_V": -0.749, "largest_force_left_eV_per_angstrom": 0.173, "dopants": {"Nb": {"effective_coordination_number": 5.3, "oxygen_bond_angstrom": 1.959, "share_of_its_oxygens_on_Si": 0.08, "share_of_its_oxygens_on_Hf": 0.67}, "Pa": {"effective_coordination_number": 5.25, "oxygen_bond_angstrom": 2.165, "share_of_its_oxygens_on_Si": 0.27, "share_of_its_oxygens_on_Hf": 0.53}}, "Si_O_Si_bridges": 43, "oxygens_on_one_Si": 10, "O_O_bonds": 0}, "structure_from_the_learned_potentials": {"cell_angstrom": [10.5, 10.5, 30.0], "elements": "O O Si O O O O O O Si Si O Si Si Si O O O Si O O O Si O O O Si Si O O Si O O O Si O Si O O Si O O O O O Si O Si O Si Si O O Si Si Si O O O O O Si O O O O Si Si O O O O Hf Hf O Hf O O Hf O Hf O O Hf Hf O Hf O Hf O O O O O O Hf O O O O O Hf O Hf O O Hf Hf O O Hf O O O O O O O O O Hf O O O O Hf O O Hf Hf Hf O O Hf O Hf Hf O O O O O Hf O O Nb O O O O O Nb Pa Pa O O Pa O O Pa Pa O O O O Pa O O O O O O", "tags": "1000010001111101010001000001111010010001110111011001110010010001001010101112121211112221212222111111221111212121222121221211221211112222222211221111111111111111111111111111", "positions_angstrom": [[5.517, 4.438, 10.339], [2.27, 1.735, 8.54], [4.449, 5.534, 6.342], [8.019, 7.15, 5.35], [8.524, 3.012, 6.574], [10.148, 7.186, 10.687], [5.318, 6.712, 5.601], [0.569, 9.319, 8.79], [6.514, 10.289, 7.84], [2.853, 0.769, 9.691], [2.752, 7.389, 11.958], [5.822, 8.56, 9.872], [10.314, 3.037, 15.376], [1.846, 10.4, 12.257], [6.81, 8.898, 8.657], [9.026, 6.184, 13.302], [5.598, 1.404, 5.977], [8.327, 9.06, 9.306], [6.651, 0.181, 6.242], [6.735, 7.722, 7.547], [9.37, 0.597, 7.993], [3.162, 0.603, 12.87], [8.494, 4.187, 7.687], [1.124, 5.967, 8.465], [9.398, 8.479, 7.04], [2.342, 7.92, 7.318], [1.857, 1.486, 6.952], [9.667, 3.722, 10.38], [4.069, 1.414, 10.533], [4.104, 3.089, 12.669], [9.786, 1.491, 12.668], [7.057, 4.287, 8.387], [6.43, 4.319, 12.785], [2.818, 5.676, 6.248], [5.484, 4.293, 8.732], [9.695, 2.374, 14.016], [4.62, 2.615, 6.474], [8.17, 0.663, 5.805], [8.886, 5.684, 7.27], [5.849, 7.874, 11.335], [1.955, 8.777, 12.339], [6.814, 6.518, 11.296], [1.88, 10.378, 6.72], [4.351, 7.672, 11.853], [8.457, 0.565, 12.62], [0.813, 6.206, 10.064], [4.791, 5.529, 7.937], [5.112, 3.927, 13.658], [6.768, 8.742, 12.34], [1.972, 9.331, 7.953], [1.638, 6.504, 6.998], [9.918, 2.385, 11.296], [0.464, 0.381, 12.932], [6.774, 4.861, 11.316], [9.27, 1.555, 6.67], [6.573, 7.714, 5.928], [2.241, 6.822, 10.536], [0.367, 1.914, 6.393], [4.869, 4.063, 5.742], [5.777, 1.034, 12.499], [4.868, 2.918, 8.076], [9.285, 6.987, 6.388], [3.149, 9.836, 8.945], [8.234, 4.35, 10.866], [9.59, 3.572, 8.715], [6.321, 9.27, 5.455], [4.293, 1.548, 12.162], [9.541, 9.507, 8.296], [1.682, 0.443, 10.747], [3.066, 2.214, 6.155], [0.409, 4.728, 10.641], [0.346, 6.641, 5.997], [4.922, 4.466, 20.492], [8.274, 4.389, 20.553], [10.154, 0.482, 20.923], [3.093, 0.73, 23.113], [6.616, 0.508, 20.959], [8.343, 9.822, 22.634], [4.912, 9.458, 20.518], [6.592, 7.417, 24.648], [8.293, 5.068, 17.189], [6.569, 5.599, 21.053], [10.065, 3.21, 20.544], [1.145, 8.262, 16.689], [10.093, 5.978, 23.124], [3.089, 4.603, 24.598], [8.346, 3.313, 24.221], [4.488, 8.359, 18.442], [4.844, 8.564, 24.219], [7.343, 6.775, 16.523], [1.344, 7.094, 22.832], [4.842, 1.848, 22.828], [4.843, 7.096, 22.83], [3.091, 9.854, 24.581], [10.063, 8.458, 20.748], [6.62, 1.719, 19.202], [4.836, 7.871, 15.678], [8.325, 0.557, 19.001], [1.255, 8.259, 18.799], [6.596, 8.505, 20.577], [10.091, 7.416, 24.647], [3.093, 5.977, 23.125], [9.364, 4.264, 15.804], [1.36, 4.291, 20.54], [8.529, 8.463, 18.722], [2.689, 6.736, 17.015], [6.592, 5.98, 23.122], [3.125, 1.753, 19.293], [10.097, 2.163, 24.641], [3.162, 3.219, 20.722], [8.343, 8.567, 24.219], [9.989, 9.429, 16.519], [8.348, 4.572, 22.642], [1.347, 1.847, 22.822], [1.338, 9.819, 22.634], [6.354, 4.442, 16.977], [6.595, 9.859, 24.591], [3.039, 0.493, 20.952], [4.848, 9.82, 22.635], [10.098, 4.606, 24.599], [1.302, 9.656, 20.505], [3.093, 2.16, 24.648], [4.853, 3.015, 18.83], [10.066, 5.702, 21.036], [4.839, 4.57, 22.642], [4.842, 3.313, 24.223], [1.011, 7.186, 15.007], [6.594, 4.606, 24.593], [2.977, 6.954, 19.247], [8.274, 9.603, 20.519], [10.08, 6.966, 19.363], [3.126, 5.738, 20.965], [8.342, 7.096, 22.83], [10.095, 0.728, 23.115], [6.593, 2.166, 24.644], [1.343, 8.563, 24.219], [6.593, 0.731, 23.116], [3.096, 7.414, 24.65], [10.092, 9.857, 24.59], [8.344, 1.847, 22.828], [3.087, 8.437, 20.644], [6.621, 3.16, 20.617], [1.346, 3.312, 24.22], [1.343, 4.568, 22.639], [1.44, 0.445, 18.922], [8.433, 8.465, 16.87], [6.945, 9.552, 16.502], [5.45, 2.882, 14.86], [3.56, 1.558, 17.111], [1.261, 3.7, 14.986], [9.878, 6.846, 17.224], [4.901, 2.807, 16.719], [10.161, 1.803, 18.783], [4.61, 9.814, 16.795], [2.402, 6.242, 13.016], [8.444, 5.739, 19.076], [6.912, 10.426, 13.944], [1.488, 3.0, 18.856], [1.274, 5.74, 19.153], [8.999, 7.804, 12.482], [5.106, 6.207, 16.74], [4.886, 0.392, 19.059], [8.318, 3.226, 18.581], [3.716, 4.365, 16.562], [8.445, 8.823, 14.291], [2.252, 5.549, 15.021], [6.308, 1.603, 17.151], [4.647, 5.76, 18.885], [2.618, 9.537, 16.375], [10.347, 2.019, 16.638], [5.094, 10.452, 14.808], [4.505, 5.273, 14.319]]}, "structure_after_r2SCAN": {"cell_angstrom": [10.5, 10.5, 30.0], "elements": "O O Si O O O O O O Si Si O Si Si Si O O O Si O O O Si O O O Si Si O O Si O O O Si O Si O O Si O O O O O Si O Si O Si Si O O Si Si Si O O O O O Si O O O O Si Si O O O O Hf Hf O Hf O O Hf O Hf O O Hf Hf O Hf O Hf O O O O O O Hf O O O O O Hf O Hf O O Hf Hf O O Hf O O O O O O O O O Hf O O O O Hf O O Hf Hf Hf O O Hf O Hf Hf O O O O O Hf O O Nb O O O O O Nb Pa Pa O O Pa O O Pa Pa O O O O Pa O O O O O O", "tags": "1000010001111101010001000001111010010001110111011001110010010001001010101112121211112221212222111111221111212121222121221211221211112222222211221111111111111111111111111111", "positions_angstrom": [[5.533, 4.472, 10.332], [2.27, 1.735, 8.54], [4.449, 5.534, 6.342], [8.019, 7.15, 5.35], [8.524, 3.012, 6.574], [10.118, 7.212, 10.535], [5.318, 6.712, 5.601], [0.569, 9.319, 8.79], [6.514, 10.289, 7.84], [2.891, 0.774, 9.674], [2.743, 7.401, 11.944], [5.786, 8.609, 9.851], [9.918, 2.849, 15.066], [1.977, 10.45, 12.278], [6.81, 8.898, 8.657], [9.061, 6.316, 13.01], [5.598, 1.404, 5.977], [8.324, 9.057, 9.306], [6.651, 0.181, 6.242], [6.735, 7.722, 7.547], [9.37, 0.597, 7.993], [3.353, 0.612, 12.791], [8.494, 4.187, 7.687], [1.124, 5.967, 8.465], [9.398, 8.479, 7.04], [2.342, 7.92, 7.318], [1.857, 1.486, 6.952], [9.668, 3.724, 10.375], [4.152, 1.41, 10.45], [4.16, 3.138, 12.514], [9.786, 1.27, 12.482], [7.057, 4.287, 8.387], [6.455, 4.454, 12.76], [2.818, 5.676, 6.248], [5.484, 4.293, 8.732], [9.176, 1.96, 13.85], [4.62, 2.615, 6.474], [8.17, 0.663, 5.805], [8.886, 5.684, 7.27], [5.82, 7.918, 11.312], [2.0, 8.815, 12.385], [6.816, 6.596, 11.201], [1.88, 10.378, 6.72], [4.339, 7.657, 11.821], [8.757, 0.026, 12.213], [0.8, 6.208, 10.043], [4.791, 5.529, 7.937], [5.118, 3.986, 13.549], [6.681, 8.831, 12.328], [1.972, 9.331, 7.953], [1.638, 6.504, 6.998], [9.887, 2.34, 11.243], [0.67, 0.569, 12.998], [6.803, 4.939, 11.274], [9.27, 1.555, 6.67], [6.573, 7.714, 5.928], [2.195, 6.896, 10.515], [0.367, 1.914, 6.393], [4.869, 4.063, 5.742], [5.979, 1.162, 12.365], [4.868, 2.918, 8.076], [9.285, 6.987, 6.388], [3.149, 9.836, 8.945], [8.246, 4.376, 10.844], [9.59, 3.572, 8.715], [6.321, 9.27, 5.455], [4.443, 1.591, 12.055], [9.541, 9.507, 8.296], [1.747, 0.451, 10.761], [3.066, 2.214, 6.155], [0.415, 4.729, 10.649], [0.346, 6.641, 5.997], [4.776, 4.366, 20.17], [8.113, 4.304, 20.224], [10.028, 0.394, 20.55], [2.958, 0.633, 22.771], [6.46, 0.392, 20.622], [8.208, 9.724, 22.292], [4.803, 9.361, 20.217], [6.457, 7.32, 24.306], [8.055, 4.961, 16.894], [6.423, 5.509, 20.693], [9.911, 3.125, 20.206], [1.124, 8.177, 16.357], [9.958, 5.88, 22.782], [2.954, 4.506, 24.256], [8.211, 3.216, 23.879], [4.403, 8.198, 18.016], [4.709, 8.467, 23.877], [7.167, 6.714, 16.268], [1.209, 6.996, 22.49], [4.706, 1.751, 22.486], [4.708, 6.999, 22.488], [2.956, 9.757, 24.239], [9.951, 8.362, 20.401], [6.485, 1.628, 18.894], [4.841, 7.955, 15.383], [8.175, 0.475, 18.696], [1.151, 8.147, 18.442], [6.477, 8.394, 20.211], [9.956, 7.319, 24.305], [2.958, 5.88, 22.783], [8.917, 4.055, 15.419], [1.218, 4.208, 20.203], [8.441, 8.398, 18.36], [2.638, 6.607, 16.635], [6.457, 5.883, 22.78], [2.964, 1.649, 18.977], [9.962, 2.066, 24.299], [3.017, 3.122, 20.395], [8.208, 8.47, 23.877], [9.991, 9.332, 16.229], [8.213, 4.475, 22.3], [1.212, 1.75, 22.48], [1.203, 9.722, 22.292], [6.106, 4.422, 16.739], [6.46, 9.762, 24.249], [2.913, 0.393, 20.622], [4.713, 9.723, 22.293], [9.963, 4.508, 24.257], [1.19, 9.544, 20.171], [2.958, 2.063, 24.306], [4.705, 2.914, 18.529], [9.946, 5.614, 20.682], [4.704, 4.472, 22.3], [4.707, 3.216, 23.881], [0.871, 6.951, 14.79], [6.458, 4.509, 24.251], [2.847, 6.841, 18.927], [8.147, 9.488, 20.171], [9.942, 6.873, 19.013], [2.973, 5.646, 20.628], [8.206, 6.999, 22.488], [9.96, 0.631, 22.773], [6.458, 2.069, 24.302], [1.208, 8.466, 23.877], [6.458, 0.634, 22.774], [2.96, 7.316, 24.308], [9.957, 9.76, 24.248], [8.209, 1.75, 22.486], [2.976, 8.346, 20.284], [6.463, 3.057, 20.318], [1.211, 3.215, 23.878], [1.208, 4.471, 22.297], [1.309, 0.343, 18.606], [8.406, 8.364, 16.478], [6.946, 9.553, 16.194], [5.464, 2.861, 14.668], [3.455, 1.433, 16.784], [0.808, 3.525, 14.55], [9.714, 6.731, 16.871], [4.754, 2.787, 16.472], [10.007, 1.693, 18.537], [4.56, 9.833, 16.518], [2.427, 6.183, 12.926], [8.31, 5.658, 18.754], [7.028, 10.498, 13.847], [1.329, 2.885, 18.558], [1.146, 5.641, 18.786], [8.992, 7.973, 12.275], [4.962, 6.29, 16.453], [4.745, 0.266, 18.731], [8.113, 3.132, 18.289], [3.372, 4.146, 16.181], [8.408, 8.758, 14.211], [2.03, 5.281, 14.805], [6.122, 1.475, 16.838], [4.458, 5.623, 18.538], [2.583, 9.434, 16.011], [10.076, 1.932, 16.387], [5.191, 10.472, 14.534], [4.46, 5.285, 14.263]]}, "run_times": ["melt and quench of 2 cells with the learned potential PET-MAD, 64 runs (172 atoms): 2,257 to 5,533 s each on 4 vCPUs (AMD EPYC, Intel Xeon).", "r²SCAN relaxation, 128 runs (172 atoms): 308 to 2,374 s each on 16 vCPUs (AMD EPYC, Intel Xeon).", "HSE06 single point, 4 runs (172 atoms): 555 to 691 s each on 16 vCPUs (AMD EPYC)."]}